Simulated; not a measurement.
{"formula": "AgAuTe4", "space_group": "P2/c", "property": "the optical frequencies, with the atoms that move in each", "method": {"name": "lattice dynamics at Γ, starting from the crystal as relaxed in MS2", "program": "VASP 6.6.1", "run_in": "MS2", "as_run": ["VASP calculated the vibrations at Γ from displacements in MS2, for the relaxed crystal."], "in_general": "The harmonic frequencies at the zone centre of the primitive cell are calculated in the ground state's own method and magnetic order, for a metal or an insulator. They leave out the longitudinal shift, anharmonicity and the rest of the zone, so they can't show that a crystal is stable. Against 15 or more crystals' measurements, r²SCAN's and HSE06's highest frequency was typically 2 or 3% off, more if soft. Our DFT code gives the force constants, or VASP the forces on displaced atoms, from which our own scripts take them. The scripts impose the crystal's symmetry and the acoustic sum rule, and find the modes."}, "notes": ["VASP calculated the vibrations at Γ from displacements in MS2, for the relaxed crystal."], "values": {"lowest_optical_vibration_at_Γ_in_cm⁻¹": 46, "highest_vibration_at_Γ_without_the_longitudinal_shift_in_cm⁻¹": 175}, "structure": {"cell": {"a": 8.856, "b": 4.417, "c": 10.107, "beta": 124.2}, "sites": [["Ag", "2e", 0, 0.0201, 0.25], ["Au", "2b", 0.5, 0.5, 0], ["Te", "4g", 0.1997, 0.4784, 0.2035], ["Te", "4g", 0.309, 0.0903, 0.0468]], "relaxed_in": "MS2", "starting_structure": "a measured one from the Crystallography Open Database"}, "notes_on_the_results": {"notes": ["Optical vibrations at Γ in cm⁻¹, each with the element that has the largest share of its kinetic energy: 46 (49% Te), 47 (92% Te), 49 (66% Ag), 50 (52% Te), 54 (68% Ag), 56 (54% Au), 56 (54% Te), 59 (70% Te), 59 (93% Te), 62 (45% Ag), 64 (44% Au), 69 (73% Te), 71 (55% Te), 92 (89% Te), 92 (71% Te), 97 (62% Te), 99 (89% Te), 101 (74% Te), 111 (97% Te), 115 (95% Te), 122 (98% Te), 126 (100% Te), 131 (97% Te), 136 (99% Te), 136 (87% Te), 143 (99% Te), 152 (100% Te), 155 (44% Ag), 159 (58% Ag), 161 (52% Te), 167 (55% Te), 174 (54% Au), 175 (53% Au).", "Each element's frequency in cm⁻¹, if one of its atoms moved in every primitive cell, all in step, with the other atoms held, as a root mean square over sites and directions: Ag 93, Au 109 and Te 109. The root mean square of all the frequencies at Γ, with the three acoustic ones as zero, is 106 cm⁻¹."]}, "run_times": {"this_calculation": ["VASP, MS2 forces in one displaced cell for Γ phonons, 18 runs (12 atoms, 300 k-points): 14 to 24 min each on 16 vCPUs (AMD EPYC), summing to 5.2 h."]}}